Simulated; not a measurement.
{"formula": "InCr2Te4", "space_group": "Fd-3m", "property": "plasma frequency and Fermi velocity", "method": {"name": "r²SCAN+rVV10", "program": "The DFT code and BoltzTraP2 26.3.1", "known_error": "In our tests on 28 metals, its plasma frequencies missed the measured ones by 13% in the median and were mostly too high, most of all in the magnets Fe and FeSn, at 1.7 and 2.6 times the measured."}, "notes": ["BoltzTraP2 interpolated the bands from 56 irreducible k-points. The sums over the Fermi surface are at 300 K, without spin–orbit coupling. The plasma frequency is Drude's, unscreened. All electrons are taken to have one mean free path λ, which isn't calculated. Correlations that make electrons heavier are left out.", "These are the figures of the magnetic order that is given, and can change much with that order.", "The remaining notes are on the crystal's structure and ground state.", "r²SCAN+rVV10 can give a metal moments that are too large, or that the real one lacks, and can choose the wrong order."], "structure": {"origin_choice": 2, "cell": {"a": 11.738}, "sites": [["In", "8a", 0.125, 0.125, 0.125], ["Cr", "16d", 0.5, 0.5, 0.5], ["Te", "32e", 0.2641, 0.2641, 0.2641]], "relaxed_in": "r²SCAN+rVV10", "starting_structure": "a calculated one from the Alexandria database"}, "values": {"plasma_frequency_eV": 2.06, "rms_fermi_velocity_1e5_m_per_s": 4.03, "resistivity_times_mean_free_path_1e-16_ohm_m2": 49.8, "spin_polarisation_of_current_percent": 32}, "ground_state": {"method": "r²SCAN+rVV10", "program": "dft", "energy_above_hull_meV_per_atom": 21, "magnetic_order": "ferromagnetic"}, "notes_on_the_results": {"notes": ["The mean plasma frequency is 1.67 eV for the majority spin and 1.20 eV for the minority spin, which add in squares. In these sums the two spins have 0.25 and 0.04 states per eV and atom, with root-mean-square velocities of 3.52 and 6.44 × 10⁵ m/s. With one relaxation time, the current's spin polarisation is 32%, in favour of the majority spin."]}, "run_times": {"this_property": ["r²SCAN+rVV10 single point with band energies, 5 runs (14 atoms, 6×6×6 k-mesh, spin-polarised): from 28 s (bands at 29 k-points) to 1.7 min (bands at 320 k-points) on 16 vCPUs (Intel Xeon), summing to 5.0 min.", "BoltzTraP2, band interpolation and Boltzmann transport, 3 runs (14 atoms, 8 bands): from 3 s (16 irreducible k-points) to 3 s (56 irreducible k-points) on 4 vCPUs (AMD EPYC), summing to 9 s.", "Together these used 81 vCPU-minutes."]}}